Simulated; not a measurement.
{"step": "cyclo[CCCH2CH2CCH(O)CH2CH2]* → cyclo[CCCH2CH2CH(O)CCHCH2]* + H*", "face": "Ir(211)", "about": "Part of a network of reactions for the thermal atomic layer deposition of Ir on itself. The slab was cut from the crystal at rev-vdW-DF2's lattice (a = 3.859 Å), and is 8.5 Å thick, with its lowest 50% of atoms held. It has (111) terraces three atoms wide, between (100) steps. In rev-vdW-DF2's tests of this slab with Cl, CO and an adatom, a finer k-mesh than the energies' moved an energy of adsorption by up to 0.008 eV (0.4%), a wider cell (where the site was the same) by 0.009 eV (0.5%), and more held layers by 0.02 eV (1.2%), where the percentages are of those energies' mean size.", "method": "Plane-wave PAW DFT in our DFT code. rev-vdW-DF2 made the structures and vibrations, from starts that learned potentials proposed, and r²SCAN+rVV10, optB88-vdW and RPBE are single points on those structures. optB88-vdW is close kin to rev-vdW-DF2, so their agreement shows little, and RPBE has no dispersion, so it binds large fragments too weakly. A star marks what is adsorbed. Each fragment is alone in its cell on a clean face, where a film that grows is crowded and rough. Energies are electronic, with no zero-point energy unless they say so. The slab is Ir72, with its lowest 36 atoms held, in a cell of 1.09 nm² by 25 Å, with a dipole correction. Its k-mesh is 2×2 shifted for structures and 3×3 shifted for energies, which are extrapolated from a Gaussian smearing of 0.2 eV. Each energy had a search for lower electronic states. rev-vdW-DF2's also tested for a magnet, and the other methods have spin only where it found one. Wavenumbers are with the slab held still, so by the reduced mass the stretch of a bond to one of its atoms is too low, by up to about half where that atom is much the lighter. Reactants and products are each at their lowest found, and apart, from runs that aren't among those timed here. Atoms count as bonded within 1.22 times the sum of their covalent radii plus 0.1 Å, and hollows of different stacking aren't told apart.", "search": "The learned potential PET-MAD began 18 scans and 40 guesses with the bonds half made, and refined the lowest, which it also tried at 24 other places. Another learned potential climbed from 32 copies of the lowest tops. DFT tried 3 of the lowest paths, and a lower one may exist. Moves between sites and conformers are taken to be faster than the step. One calculator jumped between all these structures, which is the likely cause of any warning on its trajectory's energy.", "known_errors": ["Against 15 barriers of small molecules on Ru, Rh, Ir and NiAl, derived from measurements (three are those of functionals that match molecular beams, one of them RPBE), the mean absolute error was 0.41 eV (46% of the mean size) in rev-vdW-DF2, 0.50 (55%) in r²SCAN+rVV10, 0.35 (39%) in optB88-vdW and 0.16 (18%) in RPBE. On average rev-vdW-DF2 put the 7 from the gas 0.56 eV (77%) too low, the 5 splittings on the surface 0.29 eV (31%) too low and the 3 recombinations 0.28 eV (22%) too high. In rev-vdW-DF2, 29 differences between them of over 0.2 eV (0.87 on average) were 58% off, and 86% had the right sign. So rev-vdW-DF2 missed our pass mark (0.2 eV and 25%, with differences under 50% off and 85% right in sign). RPBE met it. Trends between faces are barely tested. No measured case had a halogen, a precursor or a large ligand, or was on Mo or a silicide.", "A random 162 steps were searched again on PET-MAD alone, about three times as hard and from another seed. In rev-vdW-DF2 its top was over 0.1 eV lower (about 14% of a typical barrier) in 24, and that much higher in 11. Only 10 of the lower ones were converged saddles that lead to the products, and those were at most 0.5 eV lower.", "As a test of the program alone, VASP made r²SCAN+rVV10 single points on the same structures for 1099 steps of smaller fragments without spin. Its barriers differed from our DFT code's by a mean 0.004 eV (0.6% of their mean size), and by at most 0.03."], "outcome": "The top is a saddle that was converged on DFT's forces, with a negative curvature along its mode. DFT relaxations from its two sides gave the structures before and after it. Those could stop at 0.05 eV/Å, so either may be a shelf and no true minimum.", "top_above_the_reactants_eV": {"rev-vdW-DF2": 0.48, "r²SCAN+rVV10": 0.5, "optB88-vdW": 0.55, "RPBE": 0.48, "range": "0.07 eV, 14% of their mean size (0.07 eV without RPBE)"}, "reaction_energy_eV": {"rev-vdW-DF2": -0.6, "r²SCAN+rVV10": -0.65, "optB88-vdW": -0.54, "RPBE": -0.56, "range": "0.11 eV, 19% of their mean size (0.11 eV without RPBE)", "signs": "agree"}, "rates": {"about": "By transition-state theory, at kT/h over the highest in free energy of the top and the two sides, with no tunnelling, diffusion or count of equivalent paths. Where two fragments meet, a constant is per site, and is to be multiplied by both coverages. The adsorbate's atoms vibrate harmonically on a rigid slab, with imaginary modes and those under 50 cm⁻¹ raised to that, which understates the entropy of what is loosely bound.", "°C": [200, 300, 400], "forward": {"rev-vdW-DF2_zero_point_change_to_the_top_eV": -0.11, "rev-vdW-DF2_prefactor_over_the_top_at_300_°C_per_s": "1.2e+13", "log10_rate_constant_per_s": {"rev-vdW-DF2": [9.0, 9.8, 10.3], "r²SCAN+rVV10": [8.8, 9.6, 10.2], "optB88-vdW": [8.3, 9.2, 9.8], "RPBE": [9.0, 9.8, 10.3], "range": [0.7, 0.6, 0.5], "range_without_RPBE": [0.7, 0.6, 0.5]}}, "backward": {"rev-vdW-DF2_zero_point_change_to_the_top_eV": 0.01, "rev-vdW-DF2_prefactor_over_the_top_at_300_°C_per_s": "1.3e+13", "log10_rate_constant_per_s": {"rev-vdW-DF2": [1.4, 3.5, 5.0], "r²SCAN+rVV10": [0.7, 2.9, 4.5], "optB88-vdW": [1.4, 3.5, 4.9], "RPBE": [1.8, 3.8, 5.3], "range": [1.1, 0.9, 0.8], "range_without_RPBE": [0.7, 0.6, 0.5]}}}, "in_rev-vdW-DF2": {"apart": {"cyclo[CCCH2CH2CCH(O)CH2CH2]*": "O to 1 Ir; C to 2 Ir (×3)", "H*": "H to 2 Ir", "cyclo[CCCH2CH2CH(O)CCHCH2]*": "O to 1 Ir; C to 2 Ir (×3); C to 1 Ir"}, "along_the_path": {"before": {"eV_against_the_top_on_the_structures_mesh": -0.38, "parting_C5–H7_Å": 1.14, "bonded": "O to 1 Ir; C to 2 Ir (×3)"}, "top": {"eV_against_the_top_on_the_structures_mesh": 0.0, "parting_C5–H7_Å": 1.55, "bonded": "O to 1 Ir; C to 2 Ir (×3); C to 1 Ir; H to 1 Ir"}, "after": {"eV_against_the_top_on_the_structures_mesh": -0.43, "parting_C5–H7_Å": 2.48, "bonded": "O to 1 Ir; C to 2 Ir (×3); C to 1 Ir; H to 2 Ir"}}, "at_the_top": {"bonds_to_the_slab_Å": {"O1–Ir(s)": [1.95], "C4–Ir(s)": [2.06, 2.16], "C5–Ir(s)": [2.3], "H7–Ir(s)": [1.62], "C11–Ir(s)": [2.1, 2.12], "C12–Ir(s)": [2.13, 2.18]}, "own_bonds_Å": {"O1–C2": 1.42, "C2–C4": 1.52, "C4–C5": 1.5, "C5–C8": 1.54, "C8–C11": 1.52, "C11–C12": 1.47, "C12–C13": 1.54, "C2–C16": 1.56, "C13–C16": 1.56}, "bader_charge_e": -0.83, "bader_charges_e": {"O1": -0.92, "C2": 0.51, "C4": -0.23, "C5": -0.07, "C8": 0.05, "C11": -0.21, "C12": -0.2, "C13": 0.03, "C16": 0.03}, "work_function_eV": {"clean": 5.53, "with_it": 4.64}, "d_band_centre_of_the_bonded_atoms_when_clean_eV": -2.08, "largest_move_of_a_slab_atom_Å": 0.17, "wavenumbers_cm-1": "737i 133 155 195 214 258 300 333 346 370 380 420 440 462 494 550 574 635 668 709 737 797 826 877 884 922 973 991 1020 1060 1076 1105 1131 1153 1187 1199 1227 1248 1261 1298 1308 1323 1388 1395 1434 2070 2810 2887 2891 2902 2925 2941 2948 2990", "structure_Å": "O1 0.00 0.00 1.89; C2 0.23 -1.35 2.26; H3 0.92 -1.31 3.14; C4 0.93 -2.16 1.18; C5 1.27 -3.58 1.52; H6 1.96 -3.61 2.39; H7 2.41 -4.44 0.90; C8 0.15 -4.62 1.71; H9 0.61 -5.62 1.65; H10 -0.26 -4.53 2.73; C11 -0.96 -4.53 0.68; C12 -2.04 -3.54 0.74; C13 -2.22 -2.55 1.91; H14 -2.93 -3.03 2.61; H15 -2.79 -1.69 1.51; C16 -1.07 -2.02 2.81; H17 -0.74 -2.82 3.49; H18 -1.53 -1.25 3.45; Ir(s) 0.36 0.62 0.08; Ir(s) 0.13 -1.94 -0.71; Ir(s) 2.51 -1.20 0.06; Ir(s) 2.23 -3.77 -0.57; Ir(s) -0.28 -4.56 -1.32; Ir(s) -1.75 -6.35 -0.01; Ir(s) -2.34 -2.80 -1.23; Ir(s) -3.80 -4.59 0.02"}}, "run_times": ["a search for a fragment's poses with the learned potential PET-MAD (90 atoms): 763 s on 16 vCPUs (AMD EPYC).", "a search for a step's saddles with the learned potential PET-MAD (90 atoms): 375 s on 16 vCPUs (AMD EPYC).", "rev-vdW-DF2 search for a saddle and its ends in our DFT code, with the learned potential PET-MAD choosing the steps (90 atoms): 1,200 s on 16 vCPUs (AMD EPYC).", "rev-vdW-DF2 relaxation of a slab in our DFT code (72 atoms): 37 s on 16 vCPUs (AMD EPYC).", "rev-vdW-DF2 single point on a slab in our DFT code, with a search for lower electronic states, 3 runs (72 to 90 atoms): 23 to 522 s each on 16 vCPUs (AMD EPYC, Intel Xeon).", "r²SCAN+rVV10 single point on a slab in our DFT code, with a search for lower electronic states, 2 runs (72 to 90 atoms): 120 to 201 s each on 16 vCPUs (AMD EPYC).", "optB88-vdW single point on a slab in our DFT code, with a search for lower electronic states, 2 runs (72 to 90 atoms): 48 to 132 s each on 16 vCPUs (AMD EPYC, Intel Xeon).", "RPBE single point on a slab in our DFT code, with a search for lower electronic states, 2 runs (72 to 90 atoms): 37 to 51 s each on 16 vCPUs (AMD EPYC).", "searches for saddles and their ends with a learned potential, and not DFT (90 atoms): 19 s on one shared H100.", "rev-vdW-DF2 force constants of an adsorbate by finite differences in our DFT code, 3 runs (90 atoms): 569 to 1,999 s each on 16 vCPUs (AMD EPYC, Intel Xeon)."]}